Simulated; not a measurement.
{"material": "amorphous SiO₂/largely crystalline HfO₂ with an oxide layer of 75% Sr and 25% V", "family": "dipole layers between amorphous silica and largely crystalline hafnia", "design": {"dopant": "V", "codopant": "Sr", "share": 75}, "added_cations_1e14_per_cm2": {"Sr": 5.44, "V": 1.81}, "method": "Learned potentials made this structure. NEP89 quenched the two films, and PET-MAD relaxed them, and then, with every mass set to 25 u, melted the middle of the stack at 5000 K, held it at 3200 K for 4.5 ps, cooled it to 1400 K in 9 ps and then to 100 K, and relaxed it. r²SCAN at 500 eV (PAW, Γ point, dipole correction) then relaxed it for up to 12 steps, towards 0.12 eV/Å. Atoms tagged 0 stayed where the potentials put them, and those tagged 2 moved as one body. The undoped stacks' and crystalline oxides' values were calculated beforehand in the DFT code, with the same PAW files. A threshold shift is the vacuum step of a blank, which is the same stack with a layer of HfO₂, less this stack's.", "check_against_measurements": "This method missed its check: for six elements, differences between mean shifts were 0.32 V off, where 0.25 was allowed and predicting no change gives 0.44. That supports a large change's direction, and not its size. The other quantities are unchecked. Measured with Sr alone, in other stacks: the most negative of five caps of unknown dose (Kirsch et al., Applied Physics Letters, 2008), whose shifts were 0.25 to 0.6 V in size (Sivasubramani et al., VLSI Symposium 2007). No measured shift was compared for V.", "limits": "There is no silicon channel, gate metal or fixed charge, and the layer was put at the interface by hand. The potentials have no explicit long-range electrostatics. PET-MAD's energies favour large dipoles more than r²SCAN's do, so it probably exaggerates differences between layers. The slab's free faces can set its gap. The melt's height is fixed by an assumed volume for each oxide, which the added thickness mostly repeats.", "note": "This is one small glass. Its step scatters from glass to glass by 0.6 to 1.2 V, depending on the layer, so only the mean of many is a prediction. A state's shares are as the DFT code divides it among the atoms, and another division would give other shares.", "zero_of_the_shifts": "The blank only adds HfO₂ to HfO₂, which should shift nothing, yet its vacuum step lies 0.26 ± 0.05 V from that of the stack with no layer, for an unknown cause. So the zero of these shifts is unsure by about that much, and those from the blank were mostly more negative than the measured ones.", "threshold_shift_of_all_cells_V": {"mean": -0.966, "standard_error": 0.083, "cells": 128, "mean_from_the_stack_with_no_layer": -0.702}, "r2SCAN": {"vacuum_step_hafnia_less_silica_eV": -1.223, "slab_gap_eV": 2.674, "highest_filled_state_shares": {"O": 0.95, "Si": 0.02, "Hf": 0.02, "Sr": 0.01, "V": 0.0}, "lowest_empty_state_shares": {"O": 0.26, "Si": 0.01, "Hf": 0.03, "Sr": 0.0, "V": 0.7}, "threshold_shift_V": 0.307, "largest_force_left_eV_per_angstrom": 0.076, "dopants": {"Sr": {"effective_coordination_number": 5.01, "oxygen_bond_angstrom": 2.536, "share_of_its_oxygens_on_Si": 0.39, "share_of_its_oxygens_on_Hf": 0.65}, "V": {"effective_coordination_number": 3.78, "oxygen_bond_angstrom": 1.703, "share_of_its_oxygens_on_Si": 0.25, "share_of_its_oxygens_on_Hf": 0.5}}, "Si_O_Si_bridges": 42, "oxygens_on_one_Si": 12, "O_O_bonds": 0}, "structure_from_the_learned_potentials": {"cell_angstrom": [10.5, 10.5, 30.0], "elements": "O O O O O O O O O O Si O O Si O Si O Si Si Si O O Si O Si Si O O O O O O O O O Si Si Si Si O O O O Si Si Si Si O O O O O O Si O Si Si Si O Si Si O O O Si O O O O O O O O O Hf O O Hf O O O O Hf Hf O Hf Hf O O O O O O O Hf Hf Hf O O O Hf O O O O Hf O O O O O Hf Hf O O O O Hf O O O Hf Hf O O Hf Hf O O O Hf O Hf O O Hf Hf O Hf O Hf O O O Sr Sr O V O V O O O O O Sr Sr Sr O O Sr O O", "tags": "1111110101100110011011001100011111101000000011001010110101000101010000002122121222221111211211111221122111122212122222112121221122222111112122111111111111111111111", "positions_angstrom": [[0.259, 4.804, 14.58], [1.775, 4.554, 17.016], [9.357, 9.868, 10.964], [1.352, 0.34, 10.132], [9.8, 5.169, 11.732], [9.159, 3.183, 13.33], [4.453, 9.65, 7.074], [0.052, 2.166, 11.355], [8.537, 1.467, 6.626], [8.597, 7.223, 10.748], [0.472, 4.116, 16.153], [7.376, 3.233, 5.313], [0.946, 4.693, 7.314], [2.692, 2.809, 12.873], [5.934, 0.055, 10.898], [6.876, 3.673, 9.236], [5.668, 2.308, 6.838], [6.029, 9.256, 11.861], [1.424, 1.93, 10.496], [7.638, 4.477, 6.354], [7.605, 4.686, 10.303], [6.945, 2.134, 9.762], [7.037, 1.801, 6.098], [3.736, 7.984, 9.133], [0.821, 1.08, 16.983], [10.379, 10.262, 9.798], [4.227, 7.091, 6.726], [0.634, 2.072, 6.906], [2.06, 8.692, 7.208], [1.275, 2.393, 13.579], [2.6, 6.945, 12.698], [2.624, 4.393, 12.5], [0.361, 2.504, 16.233], [9.698, 0.648, 13.545], [10.207, 8.067, 12.666], [10.15, 5.696, 7.338], [8.968, 8.488, 11.698], [1.544, 3.213, 7.644], [5.978, 0.838, 9.485], [6.539, 0.26, 5.721], [0.088, 8.867, 9.04], [5.784, 6.479, 8.703], [7.687, 3.846, 7.852], [4.573, 2.698, 7.964], [3.596, 5.665, 12.303], [4.816, 7.05, 9.905], [0.469, 8.68, 7.458], [9.09, 5.178, 6.213], [4.019, 5.914, 10.732], [5.279, 3.87, 8.878], [5.657, 7.938, 10.972], [10.352, 9.984, 6.682], [2.737, 2.092, 11.406], [10.292, 1.977, 12.98], [9.738, 0.863, 8.813], [9.561, 4.757, 13.336], [5.798, 6.813, 7.096], [8.933, 5.674, 10.384], [4.536, 1.378, 8.919], [9.944, 0.983, 7.212], [3.575, 8.362, 7.544], [7.57, 8.882, 12.47], [6.461, 5.6, 6.267], [8.476, 5.752, 14.016], [6.073, 9.755, 6.937], [3.946, 2.351, 13.741], [9.519, 5.755, 8.831], [6.605, 8.215, 6.785], [3.15, 3.108, 7.303], [6.627, 10.364, 8.353], [1.504, 2.949, 9.231], [10.481, 7.232, 6.941], [4.648, 1.456, 22.87], [3.21, 8.364, 20.691], [1.146, 8.177, 24.26], [1.143, 9.431, 22.676], [0.617, 9.044, 19.472], [6.395, 5.592, 23.159], [4.156, 5.574, 18.691], [1.148, 6.705, 22.872], [6.394, 4.217, 24.63], [8.142, 9.433, 22.677], [9.895, 5.594, 23.16], [4.648, 2.925, 24.261], [1.432, 6.592, 19.005], [1.341, 1.959, 20.388], [9.46, 9.266, 18.342], [10.006, 1.356, 21.095], [8.145, 6.708, 22.869], [6.717, 5.933, 17.757], [5.096, 8.315, 19.025], [1.149, 4.179, 22.68], [6.599, 2.603, 21.029], [10.219, 7.835, 17.171], [2.128, 4.744, 19.043], [1.287, 7.632, 20.67], [4.539, 10.004, 20.347], [2.897, 1.778, 24.687], [2.895, 4.218, 24.638], [8.003, 1.917, 18.724], [8.059, 1.285, 20.563], [9.891, 1.779, 24.687], [2.898, 7.029, 24.687], [5.102, 4.637, 16.053], [6.275, 1.466, 15.781], [6.441, 8.111, 17.482], [9.938, 0.183, 16.972], [6.395, 9.469, 24.635], [8.146, 1.46, 22.861], [4.646, 6.707, 22.868], [7.876, 7.782, 15.829], [9.893, 0.343, 23.16], [5.048, 3.579, 20.635], [6.394, 7.026, 24.686], [9.896, 7.028, 24.686], [4.652, 9.432, 22.675], [4.643, 4.18, 22.678], [2.895, 0.343, 23.16], [2.914, 5.785, 21.026], [5.984, 5.31, 20.839], [1.145, 1.455, 22.876], [4.66, 6.879, 20.451], [4.647, 8.177, 24.259], [8.639, 9.857, 20.145], [2.896, 9.47, 24.628], [8.146, 2.927, 24.256], [6.385, 1.288, 17.73], [6.334, 0.117, 21.068], [8.146, 4.185, 22.674], [6.4, 1.776, 24.684], [8.145, 8.177, 24.261], [9.894, 4.22, 24.631], [6.398, 0.34, 23.159], [2.902, 0.583, 21.007], [1.152, 1.396, 18.559], [9.562, 6.697, 15.698], [8.154, 8.077, 20.951], [8.16, 7.666, 18.965], [1.146, 2.928, 24.264], [4.829, 0.569, 18.694], [2.896, 5.59, 23.164], [9.891, 9.47, 24.632], [9.832, 6.787, 21.052], [3.107, 3.171, 20.056], [2.154, 8.29, 17.165], [3.962, 0.166, 14.868], [5.692, 3.332, 18.463], [1.356, 7.979, 13.401], [4.914, 5.479, 13.18], [5.414, 4.853, 17.646], [6.278, 7.783, 21.258], [9.695, 4.978, 16.81], [0.548, 3.819, 19.779], [0.933, 7.416, 14.974], [2.024, 0.203, 16.385], [5.989, 3.424, 14.115], [8.22, 10.36, 15.094], [6.065, 7.246, 14.222], [7.336, 9.93, 17.565], [5.239, 9.386, 13.224], [8.974, 5.151, 19.17], [2.047, 9.411, 13.6], [5.011, 8.325, 16.184]]}, "structure_after_r2SCAN": {"cell_angstrom": [10.5, 10.5, 30.0], "elements": "O O O O O O O O O O Si O O Si O Si O Si Si Si O O Si O Si Si O O O O O O O O O Si Si Si Si O O O O Si Si Si Si O O O O O O Si O Si Si Si O Si Si O O O Si O O O O O O O O O Hf O O Hf O O O O Hf Hf O Hf Hf O O O O O O O Hf Hf Hf O O O Hf O O O O Hf O O O O O Hf Hf O O O O Hf O O O Hf Hf O O Hf Hf O O O Hf O Hf O O Hf Hf O Hf O Hf O O O Sr Sr O V O V O O O O O Sr Sr Sr O O Sr O O", "tags": "1111110101100110011011001100011111101000000011001010110101000101010000002122121222221111211211111221122111122212122222112121221122222111112122111111111111111111111", "positions_angstrom": [[0.169, 5.069, 14.408], [1.623, 4.93, 16.844], [9.283, 9.868, 10.922], [1.295, 0.356, 10.2], [9.758, 5.272, 11.662], [9.07, 3.324, 13.273], [4.453, 9.65, 7.074], [-0.022, 2.277, 11.301], [8.537, 1.467, 6.626], [8.489, 7.269, 10.658], [0.326, 4.465, 15.997], [7.376, 3.233, 5.313], [0.946, 4.693, 7.314], [2.56, 2.941, 12.843], [5.9, 0.034, 10.866], [6.876, 3.673, 9.236], [5.668, 2.308, 6.838], [5.948, 9.254, 11.838], [1.364, 1.96, 10.506], [7.638, 4.477, 6.354], [7.564, 4.713, 10.291], [6.949, 2.132, 9.762], [7.037, 1.801, 6.098], [3.736, 7.984, 9.133], [0.626, 1.416, 16.757], [10.351, 10.258, 9.801], [4.227, 7.091, 6.726], [0.634, 2.072, 6.906], [2.06, 8.692, 7.208], [1.155, 2.498, 13.546], [2.521, 7.055, 12.58], [2.418, 4.496, 12.39], [0.187, 2.864, 16.068], [9.569, 0.765, 13.426], [10.065, 8.057, 12.662], [10.15, 5.696, 7.338], [8.862, 8.497, 11.648], [1.544, 3.213, 7.644], [5.978, 0.838, 9.485], [6.539, 0.26, 5.721], [0.088, 8.867, 9.04], [5.784, 6.479, 8.703], [7.687, 3.846, 7.852], [4.573, 2.698, 7.964], [3.436, 5.722, 12.174], [4.78, 7.02, 9.889], [0.469, 8.68, 7.458], [9.09, 5.178, 6.213], [3.891, 5.883, 10.606], [5.279, 3.87, 8.878], [5.554, 7.892, 11.025], [10.352, 9.984, 6.682], [2.664, 2.13, 11.43], [10.181, 2.109, 12.92], [9.738, 0.863, 8.813], [9.444, 4.906, 13.249], [5.798, 6.813, 7.096], [8.876, 5.721, 10.341], [4.536, 1.378, 8.919], [9.944, 0.983, 7.212], [3.575, 8.362, 7.544], [7.484, 8.901, 12.43], [6.461, 5.6, 6.267], [8.307, 5.872, 13.884], [6.073, 9.755, 6.937], [3.826, 2.571, 13.722], [9.519, 5.755, 8.831], [6.605, 8.215, 6.785], [3.15, 3.108, 7.303], [6.627, 10.364, 8.353], [1.504, 2.949, 9.231], [10.481, 7.232, 6.941], [4.416, 2.031, 22.616], [2.962, 8.846, 20.457], [0.914, 8.752, 24.006], [0.911, 10.006, 22.423], [0.361, 9.493, 19.224], [6.162, 6.167, 22.905], [3.928, 6.018, 18.439], [0.916, 7.28, 22.618], [6.162, 4.792, 24.376], [7.91, 10.008, 22.423], [9.663, 6.169, 22.906], [4.415, 3.5, 24.007], [1.171, 7.021, 18.805], [1.136, 2.373, 20.127], [9.23, 9.664, 18.08], [9.787, 1.772, 20.834], [7.913, 7.283, 22.616], [6.509, 6.288, 17.566], [4.813, 8.734, 18.74], [0.916, 4.754, 22.426], [6.455, 3.182, 20.728], [9.978, 8.194, 16.936], [1.911, 5.185, 18.864], [1.039, 8.11, 20.437], [4.338, 10.443, 20.124], [2.665, 2.352, 24.433], [2.663, 4.793, 24.384], [7.781, 2.325, 18.43], [7.845, 1.762, 20.282], [9.658, 2.354, 24.433], [2.665, 7.604, 24.434], [4.933, 5.082, 15.793], [6.084, 1.754, 15.544], [6.229, 8.456, 17.273], [9.724, 0.552, 16.724], [6.163, 10.044, 24.381], [7.914, 2.035, 22.607], [4.413, 7.282, 22.614], [7.669, 8.042, 15.614], [9.661, 0.918, 22.906], [4.849, 4.082, 20.42], [6.162, 7.601, 24.432], [9.663, 7.604, 24.432], [4.419, 10.007, 22.421], [4.41, 4.755, 22.425], [2.663, 0.918, 22.906], [2.676, 6.278, 20.782], [5.759, 5.848, 20.609], [0.912, 2.03, 22.623], [4.404, 7.362, 20.191], [4.415, 8.752, 24.005], [8.355, 10.316, 19.844], [2.664, 10.045, 24.374], [7.913, 3.502, 24.002], [6.161, 1.654, 17.48], [6.1, 0.695, 20.816], [7.913, 4.76, 22.42], [6.168, 2.351, 24.43], [7.912, 8.752, 24.007], [9.662, 4.795, 24.377], [6.166, 0.915, 22.905], [2.711, 1.066, 20.764], [0.969, 1.749, 18.327], [9.405, 7.035, 15.461], [7.883, 8.58, 20.709], [7.903, 8.073, 18.754], [0.913, 3.503, 24.01], [4.601, 0.956, 18.44], [2.664, 6.165, 22.91], [9.658, 10.045, 24.378], [9.593, 7.279, 20.825], [2.899, 3.637, 19.86], [2.012, 8.648, 17.027], [3.786, 0.354, 14.693], [5.422, 3.734, 18.202], [1.28, 8.095, 13.282], [4.766, 5.542, 13.019], [5.174, 5.255, 17.406], [5.98, 8.408, 20.965], [9.537, 5.349, 16.606], [0.327, 4.218, 19.521], [0.923, 7.648, 14.894], [1.817, 0.517, 16.169], [5.895, 3.64, 13.975], [7.908, 10.578, 14.828], [5.803, 7.291, 14.175], [7.1, 10.282, 17.292], [5.172, 9.491, 13.192], [8.763, 5.606, 18.952], [1.936, 9.556, 13.343], [4.772, 8.584, 15.997]]}, "run_times": ["melt and quench of 2 cells with the learned potential PET-MAD, 64 runs (163 atoms): 2,560 to 5,248 s each on 4 vCPUs (AMD EPYC, Intel Xeon).", "r²SCAN relaxation, 128 runs (163 atoms): 107 to 1,574 s each on 16 vCPUs (AMD EPYC, Intel Xeon).", "HSE06 single point, 4 runs (163 atoms): 439 to 1,027 s each on 16 vCPUs (AMD EPYC, Intel Xeon)."]}